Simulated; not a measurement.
{"layers_of": "F", "formula": "F", "series": "Only the coverage changes.", "face": "RhAl(110)", "about": "Part of a network of reactions for the thermal atomic layer deposition of RhAl on itself. The slab was cut from the crystal at rev-vdW-DF2's lattice (a = 2.990 Å), and is 6.4 Å thick, with its lowest 50% of atoms held and Al and Rh outermost. In rev-vdW-DF2 it had the lowest surface energy of 8 endings of 5 low-index faces that aren't polar, each in its smallest cell, at chemical potentials midway between those of the film's equilibria with its two neighbouring solids. In rev-vdW-DF2's tests of this slab with Cl, CO and an adatom, a finer k-mesh than the energies' moved an energy of adsorption by up to 0.04 eV (2.3%), a wider cell (where the site was the same) by 0.009 eV (0.5%), and more held layers by 0.06 eV (3.7%), where the percentages are of those energies' mean size.", "method": "Plane-wave PAW DFT in our DFT code. rev-vdW-DF2 made the structures and vibrations, from starts that learned potentials proposed, and r²SCAN+rVV10, optB88-vdW and RPBE are single points on those structures. optB88-vdW is close kin to rev-vdW-DF2, so their agreement shows little. RPBE has no dispersion, so it binds large fragments too weakly, to the slab and to each other. A star marks what is adsorbed. Energies are electronic, with no zero-point energy unless they say so. PET-MAD ran with D3 dispersion. The slab is Al32Rh32, with its lowest 32 atoms held, in a cell of 1.01 nm² by 22.5 Å, with a dipole correction. Its k-mesh is 2×2 shifted for structures and 3×3 for energies, which are extrapolated from a Gaussian smearing of 0.2 eV. Each energy had a search for lower electronic states. rev-vdW-DF2's also tested for a magnet, and the other methods have spin only where it found one. Each layer is the lowest that was found with every copy whole and touching the slab, and with no atom of the slab over about 1.8 Å from its site. It has to repeat with the cell, so an order that doesn't fit is missed. Copies may not come within bonding distance, of about 1.25 single bonds, except by metal, Si or B atoms, or as bare P. Nothing here tests a layer against breaking up, or against a compound of the film.", "known_errors": ["Against 9 binding energies of H, O and small molecules on Ru, Rh and Ir, derived from measurements, the mean absolute error was 0.33 eV (29% of the mean size) in rev-vdW-DF2, 0.49 (43%) in r²SCAN+rVV10, 0.33 (29%) in optB88-vdW and 0.29 (25%) in RPBE. In rev-vdW-DF2, all of them were too strong. RPBE's error is mostly that of NH₃ and two alkanes, which it binds too weakly or not at all. In rev-vdW-DF2, 7 differences between them of over 0.2 eV (0.61 on average) were 25% off, and 100% had the right sign. So rev-vdW-DF2 missed our pass mark (0.2 eV and 25%, with differences under 50% off and 85% right in sign). Trends between faces are barely tested. No measured case had a halogen, a precursor or a large ligand, or was on Mo or a compound.", "Against the 7 densest layers seen in vacuum on Ru and Rh, the mean absolute error was 0.10 of a layer (17% of the mean size) in rev-vdW-DF2, 0.14 (23%) in r²SCAN+rVV10, 0.10 (17%) in optB88-vdW and 0.08 (14%) in RPBE. Ours end where one more molecule binds by under 30 kT, partly at assumed temperatures, and Cl's and Br's were 56% and 31% too dense in rev-vdW-DF2, though slow sticking may limit the measured ones. Against 2 measured falls of binding with coverage on Ru, the mean absolute error was 0.18 eV (41% of the mean size) in rev-vdW-DF2, 0.15 (34%) in r²SCAN+rVV10, 0.18 (40%) in optB88-vdW and 0.07 (16%) in RPBE. So rev-vdW-DF2 met our pass mark (20% in the layers, and 0.2 eV and 50% in the falls). No measured case was of a large ligand, or on Mo or a compound.", "For 42 random fragments and faces, a search twice as long from another seed differed by 0.010 eV a copy on average over 216 counts (4% of their mean change with coverage), and 0.24 at worst, where no atom of the slab had moved by over 0.8 Å. Where one had, it was 0.037 eV a copy on average over 69 counts (11% of their mean change with coverage), and 0.23 at worst.", "In 54 random cases with no spin in the narrower cells, VASP's r²SCAN+rVV10 gave the changes in a copy's mean energy with coverage within 0.011 eV of this program's on average (2.4% of their mean size), and 0.05 eV at worst."], "search": "At each count the learned potential PET-MAD began 64 to 80 relaxations, of ordered and random arrangements and of changes to the lowest. Another learned potential also ranked the lowest, with short anneals. DFT relaxed up to 4 of each count, and a lower one may exist.", "reaction": "½ F2(g) → F*", "how_to_read": "A further copy's energy is the mean for those added since the row before. Structures have z from the clean slab's highest atom. Only the last listed copy vibrates, with everything else still, and it needn't be a typical one.", "clean_face_in_rev-vdW-DF2": {"sides_Å": [[10.36, 0.0], [-3.45, 9.76]], "repeats_of_its_smallest_cell": 8, "work_function_eV": 5.05, "highest_atoms_Å": "Al 6.90 6.10 -2.19; Al 1.73 6.10 -2.19; Al 5.18 3.66 -2.19; Al 8.63 1.22 -2.19; Al 0.00 3.66 -2.19; Al 3.45 1.22 -2.19; Al 3.45 8.54 -2.19; Al -1.73 8.54 -2.19; Rh 4.32 6.10 -2.25; Rh -0.86 6.10 -2.25; Rh 2.59 3.66 -2.25; Rh 6.04 1.22 -2.25; Rh 7.77 3.66 -2.25; Rh 0.86 1.22 -2.25; Rh 0.86 8.54 -2.25; Rh 6.04 8.54 -2.25; Al 5.18 7.32 0.00; Al 0.00 7.32 0.00; Al 3.45 4.88 0.00; Al 6.91 2.44 0.00; Al -1.72 4.88 0.00; Al 1.73 2.44 0.00; Al 5.18 0.00 0.00; Al 0.00 0.00 0.00; Rh 6.04 4.88 -0.18; Rh 0.87 4.88 -0.19; Rh 4.32 2.44 -0.19; Rh 7.77 0.00 -0.19; Rh -0.86 2.44 -0.18; Rh 2.59 0.00 -0.19; Rh 2.59 7.32 -0.19; Rh -2.59 7.32 -0.19"}, "layers": [{"copies": 1, "per_nm²": 1.0, "each_further_copy_eV": {"rev-vdW-DF2": -3.54, "r²SCAN+rVV10": -3.7, "optB88-vdW": -3.64, "RPBE": -3.31, "range": "0.39 eV, 11% of their mean size (0.16 eV without RPBE)", "signs": "agree"}, "in_rev-vdW-DF2": {"copies_by_their_bonds": {"F to 1 Al": 1}, "bonds_to_the_slab_Å": {"F–Al": "1.70"}, "mean_bader_charge_e": -0.88, "work_function_eV": 5.44, "largest_move_of_a_slab_atom_Å": 0.26, "the_last_copy's_wavenumbers_cm-1": "53 68 551", "structure_Å": "F 8.61 4.90 1.95"}}, {"copies": 4, "per_nm²": 4.0, "each_further_copy_eV": {"rev-vdW-DF2": -3.65, "r²SCAN+rVV10": -3.92, "optB88-vdW": -3.73, "RPBE": -3.26, "range": "0.66 eV, 18% of their mean size (0.27 eV without RPBE)", "signs": "agree"}, "mean_of_all_copies_eV": {"rev-vdW-DF2": -3.63, "r²SCAN+rVV10": -3.87, "optB88-vdW": -3.71, "RPBE": -3.28}, "in_rev-vdW-DF2": {"copies_by_their_bonds": {"F to 1 Al": 4}, "bonds_to_the_slab_Å": {"F–Al": "1.74"}, "to_the_nearest_other_copy_Å": "2.99", "mean_bader_charge_e": -0.84, "work_function_eV": 5.74, "largest_move_of_a_slab_atom_Å": 0.18, "the_last_copy's_wavenumbers_cm-1": "119 158 494", "structure_Å": "F 4.89 0.92 1.47; F 6.62 3.36 1.47; F -0.29 8.24 1.47; F 8.34 5.80 1.46"}}, {"copies": 6, "per_nm²": 5.9, "each_further_copy_eV": {"rev-vdW-DF2": -3.55, "r²SCAN+rVV10": -3.74, "optB88-vdW": -3.64, "RPBE": -3.29, "range": "0.45 eV, 13% of their mean size (0.19 eV without RPBE)", "signs": "agree"}, "mean_of_all_copies_eV": {"rev-vdW-DF2": -3.6, "r²SCAN+rVV10": -3.82, "optB88-vdW": -3.69, "RPBE": -3.28}, "in_rev-vdW-DF2": {"copies_by_their_bonds": {"F to 1 Al": 6}, "bonds_to_the_slab_Å": {"F–Al": "1.72 to 1.74"}, "to_the_nearest_other_copy_Å": "2.93 to 4.25", "mean_bader_charge_e": -0.84, "work_function_eV": 6.34, "largest_move_of_a_slab_atom_Å": 0.19, "the_last_copy's_wavenumbers_cm-1": "106 130 509", "structure_Å": "F -0.13 0.92 1.47; F 1.47 3.38 1.47; F 4.92 8.26 1.47; F -0.78 7.49 1.71; F 6.12 2.61 1.70; F 3.33 5.80 1.47"}}, {"copies": 8, "per_nm²": 7.9, "each_further_copy_eV": {"rev-vdW-DF2": -3.48, "r²SCAN+rVV10": -3.7, "optB88-vdW": -3.56, "RPBE": -3.09, "range": "0.61 eV, 18% of their mean size (0.22 eV without RPBE)", "signs": "agree"}, "mean_of_all_copies_eV": {"rev-vdW-DF2": -3.57, "r²SCAN+rVV10": -3.79, "optB88-vdW": -3.66, "RPBE": -3.23}, "in_rev-vdW-DF2": {"copies_by_their_bonds": {"F to 1 Al": 8}, "bonds_to_the_slab_Å": {"F–Al": "1.74"}, "to_the_nearest_other_copy_Å": "2.99", "mean_bader_charge_e": -0.83, "work_function_eV": 6.68, "largest_move_of_a_slab_atom_Å": 0.17, "the_last_copy's_wavenumbers_cm-1": "117 154 504", "structure_Å": "F 2.45 4.77 1.50; F -1.01 -0.11 1.50; F 4.17 7.21 1.50; F 0.72 2.33 1.50; F 4.94 0.99 1.50; F -1.97 5.87 1.50; F 6.66 3.43 1.50; F 3.21 -1.45 1.50"}}, {"copies": 10, "per_nm²": 9.9, "mean_of_all_copies_eV": {"rev-vdW-DF2": -3.56, "r²SCAN+rVV10": -3.75, "optB88-vdW": -3.67, "RPBE": -3.22}, "in_rev-vdW-DF2": {"copies_by_their_bonds": {"F to 2 Al": 6, "F to 1 Al": 3, "F to 1 Al and 1 Rh": 1}, "bonds_to_the_slab_Å": {"F–Al": "1.66 to 2.00", "F–Rh": "2.26"}, "to_the_nearest_other_copy_Å": "2.54 to 2.86", "mean_bader_charge_e": -0.87, "work_function_eV": 6.37, "largest_move_of_a_slab_atom_Å": 1.69, "the_last_copy_is_bonded": "F to 1 Al", "the_last_copy's_wavenumbers_cm-1": "117 159 611", "structure_Å": "F 2.99 4.42 2.11; F 0.82 1.23 1.32; F 5.87 2.99 1.50; F 1.10 8.25 1.32; F 6.25 0.49 1.29; F 4.93 6.16 1.49; F 6.41 8.46 1.30; F -0.31 5.96 1.40; F 8.07 4.35 1.97; F 8.19 1.71 2.80"}}, {"copies": 12, "per_nm²": 11.9, "mean_of_all_copies_eV": {"rev-vdW-DF2": -3.54, "r²SCAN+rVV10": -3.76, "optB88-vdW": -3.66, "RPBE": -3.2}, "in_rev-vdW-DF2": {"copies_by_their_bonds": {"F to 2 Al": 6, "F to 1 Al and 1 Rh": 4, "F to 1 Al": 2}, "bonds_to_the_slab_Å": {"F–Al": "1.66 to 2.03", "F–Rh": "2.24 to 2.29"}, "to_the_nearest_other_copy_Å": "2.50 to 2.84", "mean_bader_charge_e": -0.86, "work_function_eV": 6.58, "largest_move_of_a_slab_atom_Å": 1.71, "the_last_copy_is_bonded": "F to 1 Al", "the_last_copy's_wavenumbers_cm-1": "123 140 614", "structure_Å": "F 2.76 2.35 1.40; F 0.51 8.81 1.47; F 2.41 4.83 1.39; F 5.87 0.73 1.98; F 7.68 4.98 1.37; F 4.29 6.48 1.27; F 5.94 8.62 1.30; F -0.67 6.59 1.95; F -0.45 3.88 2.77; F 0.57 1.07 1.32; F 7.83 2.38 1.34; F 5.61 3.45 2.77"}}, {"copies": 14, "per_nm²": 13.8, "mean_of_all_copies_eV": {"rev-vdW-DF2": -3.52, "r²SCAN+rVV10": -3.73, "optB88-vdW": -3.65, "RPBE": -3.17}, "in_rev-vdW-DF2": {"copies_by_their_bonds": {"F to 2 Al": 6, "F to 1 Al and 1 Rh": 4, "F to 1 Al": 4}, "bonds_to_the_slab_Å": {"F–Al": "1.66 to 1.90", "F–Rh": "2.23"}, "to_the_nearest_other_copy_Å": "2.53 to 2.79", "mean_bader_charge_e": -0.86, "work_function_eV": 7.12, "largest_move_of_a_slab_atom_Å": 1.58, "the_last_copy_is_bonded": "F to 1 Al", "the_last_copy's_wavenumbers_cm-1": "126 143 623"}}, {"copies": 16, "per_nm²": 15.8, "mean_of_all_copies_eV": {"rev-vdW-DF2": -3.43, "r²SCAN+rVV10": -3.65, "optB88-vdW": -3.57, "RPBE": -3.07}, "in_rev-vdW-DF2": {"copies_by_their_bonds": {"F to 1 Al and 1 Rh": 6, "F to 1 Al": 4, "F to 2 Al": 4, "F to 2 Al and 1 Rh": 2}, "bonds_to_the_slab_Å": {"F–Al": "1.65 to 1.97", "F–Rh": "2.19 to 2.29"}, "to_the_nearest_other_copy_Å": "2.46 to 2.76", "mean_bader_charge_e": -0.85, "work_function_eV": 7.28, "largest_move_of_a_slab_atom_Å": 1.66, "the_last_copy_is_bonded": "F to 1 Al and 1 Rh", "the_last_copy's_wavenumbers_cm-1": "186 269 468", "structure_Å": "F 3.63 3.77 1.31; F 6.58 8.23 1.21; F 7.32 5.73 2.69; F 6.34 3.31 1.27; F 1.40 8.23 1.21; F 1.16 3.31 1.27; F 5.54 0.88 1.71; F -0.43 6.08 1.83; F 0.36 0.88 1.71; F -1.55 3.76 1.31; F 2.84 1.62 2.86; F 4.75 6.08 1.85; F 2.14 5.73 2.69; F 8.02 1.63 2.87; F -0.96 8.69 1.74; F 4.22 8.71 1.75"}}], "denser_layers": "With 17 copies PET-MAD's relaxations left no such layer: one of the slab's atoms left its site (32 starts). DFT didn't try that count. So the last row is where the search ended, and a real layer may saturate before or after it.", "lower_structures": ["In rev-vdW-DF2, with 14 in the cell, a start in which one of the slab's atoms left its site ended 0.61 eV a cell lower, so that layer is at best metastable.", "In rev-vdW-DF2, with 16 in the cell, a start in which one of the slab's atoms left its site ended 2.53 eV a cell lower, so that layer is at best metastable."], "whether_the_methods_agree_on_further_copies": {"margin_eV": 0.05, "on_each_member's_sign": {"agree": 4, "disagree": 0}, "on_each_pair's_order": {"agree": 1, "disagree": 0, "too_close_to_tell": 5}}, "doubts": ["Some of these results are doubtful; see the notes after them."], "notes_on_the_results": {"doubts": ["With 10, 12, 14, 16 in the cell, atoms of the slab move by up to 1.7 Å, which the listed structures don't show. So those energies include a lifting of atoms or a rebuilding of the face, which wasn't searched for itself. They can lie several eV a cell above the lowest, so no further copy's energy is listed between such a row and the next."]}, "run_times": ["a search for a fragment's layers with the learned potential PET-MAD (84 atoms): 1,673 s on 16 vCPUs (AMD EPYC).", "anneals by molecular dynamics, and relaxations with a learned potential, and not DFT, 8 runs (65 to 80 atoms): 81 to 148 s each on one shared H100.", "relaxations with a learned potential, and not DFT, 8 runs (65 to 80 atoms): 1 to 2 s each on one shared H100.", "rev-vdW-DF2 relaxation of a slab in our DFT code, 34 runs (64 to 80 atoms): 21 to 304 s each on 16 vCPUs (AMD EPYC, Intel Xeon).", "rev-vdW-DF2 single point on a slab in our DFT code, with a search for lower electronic states, 10 runs (64 to 80 atoms): 12 to 359 s each on 16 vCPUs (AMD EPYC, Intel Xeon).", "r²SCAN+rVV10 single point on a slab in our DFT code, with a search for lower electronic states, 9 runs (64 to 80 atoms): 55 to 173 s each on 16 vCPUs (AMD EPYC, Intel Xeon).", "optB88-vdW single point on a slab in our DFT code, with a search for lower electronic states, 9 runs (64 to 80 atoms): 19 to 50 s each on 16 vCPUs (AMD EPYC).", "RPBE single point on a slab in our DFT code, with a search for lower electronic states, 9 runs (64 to 80 atoms): 16 to 48 s each on 16 vCPUs (AMD EPYC).", "rev-vdW-DF2 force constants of an adsorbate by finite differences in our DFT code, 8 runs (65 to 80 atoms): 60 to 96 s each on 16 vCPUs (AMD EPYC)."]}